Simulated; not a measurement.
{"formula": "Nb3MnRu4", "space_group": "Pmmm", "property": "Mössbauer parameters", "of": {"nucleus": "99Ru"}, "method": {"name": "r²SCAN", "program": "dft", "known_error": "In our tests its isomer shifts missed 11 measured ones by 0.06 mm/s on average, of a range of 1.9."}, "notes": ["The parameters are for atoms at rest. Velocities are for the γ ray of 89.4 keV. The coupling is eQVzz, for the excited level's tabulated quadrupole moment Q of +231 mb (Stone, IAEA, INDC(NDS)-0833, 2021). A site's number counts its element's sites in the structure's order.", "The hyperfine field rests on the calculated magnetic order, leaves out its orbital and dipolar parts, which can be as large, and isn't given as a value. In our tests on two oxides, with parallel spins, it was 0.9 and 2.9 times the measured one.", "The isomer shift is against Ru metal, from the density at the nucleus by a straight line that is fitted to the measured shifts of 11 sites. Four of those are complex ions, which we calculated in salts of our own choice. We haven't compared this nucleus's calculated couplings with measured ones.", "The gradients are those of the magnetic state, whose order, uneven filling of the orbitals or slight distortion can give a site a gradient or an asymmetry that the structure's symmetry forbids.", "Where the asymmetry is near 1, the signs and Vzz's axis say little.", "A range runs over a site's atoms, which the magnetic state makes differ.", "The remaining notes are on the crystal's structure and ground state.", "r²SCAN can give a metal moments that are too large, or that the real one lacks, and can choose the wrong order."], "values": {"sites": {"Ru1": {"isomer_shift_mm_per_s": 0.02, "quadrupole_coupling_mm_per_s": 0.28, "Vzz_1e21_V_per_m2": 3.62, "asymmetry": 0.95, "Vzz_axis": "along a", "contact_hyperfine_field_T": null}, "Ru2": {"isomer_shift_mm_per_s": -0.1, "quadrupole_coupling_mm_per_s": -0.44, "Vzz_1e21_V_per_m2": -5.72, "asymmetry": 0.6, "Vzz_axis": "along b", "contact_hyperfine_field_T": null}, "Ru3": {"isomer_shift_mm_per_s": -0.05, "quadrupole_coupling_mm_per_s": -0.15, "Vzz_1e21_V_per_m2": {"from": -1.99, "to": -1.91}, "asymmetry": {"from": 0.72, "to": 0.84}, "Vzz_axis": "along c", "contact_hyperfine_field_T": null}}, "mean_isomer_shift_mm_per_s": -0.04}, "structure": {"cell": {"a": 3.208, "b": 4.379, "c": 8.74}, "sites": [["Nb", "1a", 0, 0, 0], ["Nb", "2r", 0, 0.5, 0.2619], ["Mn", "1c", 0, 0, 0.5], ["Ru", "1f", 0.5, 0.5, 0], ["Ru", "1h", 0.5, 0.5, 0.5], ["Ru", "2s", 0.5, 0, 0.2465]], "relaxed_in": "r²SCAN", "starting_structure": "a calculated one from the Alexandria database"}, "ground_state": {"method": "r²SCAN", "program": "dft", "energy_above_hull_meV_per_atom": 5, "magnetic_order": "ferrimagnetic"}, "notes_on_the_results": {"notes": ["At Ru1 the calculation gives a contact hyperfine field of size 0.9 T.", "At Ru2 the calculation gives a contact hyperfine field of size 29.0 T.", "At Ru3 the calculation gives a contact hyperfine field of size 10.8 to 11.6 T.", "By Löwdin's projections, Ru1's d orbitals hold 7.29 electrons, and dxy + dx²−y² − (dxz + dyz)/2 − dz² is −0.03, with z along the axis of Vzz; Ru2's d orbitals hold 7.45 electrons, and dxy + dx²−y² − (dxz + dyz)/2 − dz² is −0.11, with z along the axis of Vzz; Ru3's d orbitals hold 7.36 electrons, and dxy + dx²−y² − (dxz + dyz)/2 − dz² is −0.04, with z along the axis of Vzz. These counts move charge from anions to cations, so they compare only between sites with like neighbours, and to about 0.03 electron. A positive imbalance makes Vzz more positive, but uneven p orbitals, which aren't counted, often outweigh it."]}, "run_times": {"this_property": ["r²SCAN single point with electric field gradients, 2 runs (16 atoms, spin-polarised): 75 s (352 k-points) and 1.8 min (768 k-points) on 16 vCPUs (AMD EPYC).", "r²SCAN single point (16 atoms, 352 k-points, spin-polarised): 92 s on 16 vCPUs (AMD EPYC).", "Together these used 74 vCPU-minutes."]}}